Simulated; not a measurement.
{"material": "amorphous SiO₂/largely crystalline HfO₂ with an oxide layer of 75% Y and 25% La", "family": "dipole layers between amorphous silica and largely crystalline hafnia", "design": {"dopant": "Y", "codopant": "La", "share": 25}, "added_cations_1e14_per_cm2": {"La": 1.81, "Y": 5.44}, "method": "Learned potentials made this structure. NEP89 quenched the two films, and PET-MAD relaxed them, and then, with every mass set to 25 u, melted the middle of the stack at 5000 K, held it at 3200 K for 4.5 ps, cooled it to 1400 K in 9 ps and then to 100 K, and relaxed it. r²SCAN at 500 eV (PAW, Γ point, dipole correction) then relaxed it for up to 12 steps, towards 0.12 eV/Å. Atoms tagged 0 stayed where the potentials put them, and those tagged 2 moved as one body. The undoped stacks' and crystalline oxides' values were calculated beforehand in the DFT code, with the same PAW files. A threshold shift is the vacuum step of a blank, which is the same stack with a layer of HfO₂, less this stack's.", "check_against_measurements": "This method missed its check: for six elements, differences between mean shifts were 0.32 V off, where 0.25 was allowed and predicting no change gives 0.44. That supports a large change's direction, and not its size. The other quantities are unchecked. Measured with Y alone, in other stacks: −0.14 V for 0.1 nm of its oxide, and −0.22 V for 0.7 nm (Zheng et al., IEEE Transactions on Electron Devices, 2022).", "limits": "There is no silicon channel, gate metal or fixed charge, and the layer was put at the interface by hand. The potentials have no explicit long-range electrostatics. PET-MAD's energies favour large dipoles more than r²SCAN's do, so it probably exaggerates differences between layers. The slab's free faces can set its gap. The melt's height is fixed by an assumed volume for each oxide, which the added thickness mostly repeats.", "note": "This is one small glass. Its step scatters from glass to glass by 0.6 to 1.2 V, depending on the layer, so only the mean of many is a prediction. A state's shares are as the DFT code divides it among the atoms, and another division would give other shares.", "zero_of_the_shifts": "The blank only adds HfO₂ to HfO₂, which should shift nothing, yet its vacuum step lies 0.26 ± 0.05 V from that of the stack with no layer, for an unknown cause. So the zero of these shifts is unsure by about that much, and those from the blank were mostly more negative than the measured ones.", "threshold_shift_of_all_cells_V": {"mean": -0.357, "standard_error": 0.072, "cells": 128, "mean_from_the_stack_with_no_layer": -0.092}, "r2SCAN": {"vacuum_step_hafnia_less_silica_eV": -0.583, "slab_gap_eV": 4.409, "highest_filled_state_shares": {"O": 0.95, "Si": 0.0, "Hf": 0.05, "Y": 0.0, "La": 0.0}, "lowest_empty_state_shares": {"O": 0.42, "Si": 0.0, "Hf": 0.58, "Y": 0.01, "La": 0.0}, "threshold_shift_V": -1.246, "largest_force_left_eV_per_angstrom": 0.112, "dopants": {"La": {"effective_coordination_number": 5.49, "oxygen_bond_angstrom": 2.42, "share_of_its_oxygens_on_Si": 0.5, "share_of_its_oxygens_on_Hf": 0.6}, "Y": {"effective_coordination_number": 5.26, "oxygen_bond_angstrom": 2.288, "share_of_its_oxygens_on_Si": 0.29, "share_of_its_oxygens_on_Hf": 0.75}}, "Si_O_Si_bridges": 41, "oxygens_on_one_Si": 14, "O_O_bonds": 0}, "structure_from_the_learned_potentials": {"cell_angstrom": [10.5, 10.5, 29.0], "elements": "O O Si O O Si O O O O Si Si O Si O O Si Si Si O Si O O O Si Si O O O O Si Si O O O O Si O O O O O Si O Si Si O Si O O O O Si O O O O O O O O Si O Si Si Si O O Si O O O O O Hf O O O O O O Hf Hf Hf Hf O Hf Hf O O O O O O O Hf O Hf O O O O O O Hf O Hf Hf O O Hf O Hf O O O O O Hf Hf Hf O O Hf O O O Hf O O O Hf Hf O O Hf O O O O Hf Hf O O Y O O O O Y Y Y O O O O O Y O O O La La Y", "tags": "10011100110111100111001010010100011010000001010000110001011001111111010121122121211112211111222221211221122211222122111111112222111221221211222211111111111111111111", "positions_angstrom": [[10.351, 7.362, 15.378], [4.109, 6.675, 7.243], [1.584, 4.051, 7.766], [9.194, 10.246, 11.807], [6.671, 5.924, 11.187], [0.234, 7.277, 11.42], [2.352, 7.379, 5.49], [8.678, 5.124, 7.383], [3.351, 2.362, 9.693], [8.938, 3.676, 9.52], [1.629, 8.667, 6.21], [7.963, 6.498, 12.064], [7.869, 8.03, 12.7], [1.157, 9.294, 9.178], [5.055, 2.328, 12.63], [1.655, 8.47, 7.837], [7.398, 9.168, 8.299], [4.172, 9.498, 14.481], [8.955, 10.436, 10.234], [2.39, 3.642, 11.867], [3.836, 0.393, 6.068], [2.869, 3.189, 7.298], [10.28, 5.771, 17.296], [0.127, 3.354, 7.602], [0.662, 7.052, 16.753], [7.943, 5.652, 6.019], [7.91, 9.407, 5.199], [10.272, 10.193, 9.291], [6.96, 10.434, 7.379], [5.147, 8.614, 15.42], [5.672, 6.67, 7.663], [6.789, 10.482, 5.758], [5.194, 10.15, 5.518], [2.311, 10.364, 9.512], [2.762, 8.762, 14.033], [5.534, 3.272, 6.424], [9.078, 9.104, 12.97], [0.074, 8.82, 5.722], [6.182, 8.06, 8.358], [6.534, 6.389, 6.332], [7.602, 4.289, 5.147], [2.514, 9.981, 5.816], [3.943, 3.288, 6.069], [4.572, 0.422, 10.615], [9.007, 8.393, 5.925], [4.391, 0.86, 12.226], [3.984, 0.674, 7.674], [2.973, 6.073, 6.237], [8.116, 2.613, 7.05], [3.692, 1.853, 5.314], [1.152, 6.12, 11.998], [1.805, 4.346, 9.379], [9.042, 3.619, 7.898], [3.614, 4.779, 5.415], [7.008, 1.477, 5.114], [4.273, 4.777, 10.53], [8.846, 6.849, 5.372], [9.273, 6.626, 11.037], [6.446, 3.408, 10.193], [8.65, 8.45, 7.523], [5.913, 5.393, 8.631], [3.613, 0.815, 9.316], [8.224, 1.33, 9.934], [7.918, 2.812, 10.487], [2.985, 3.78, 10.378], [5.845, 4.918, 10.173], [0.947, 8.113, 10.255], [2.866, 1.153, 12.752], [7.038, 2.917, 5.884], [7.814, 9.374, 9.814], [1.665, 5.462, 6.988], [4.948, 10.12, 13.15], [0.507, 5.958, 23.88], [9.418, 9.331, 20.239], [0.259, 3.043, 15.421], [8.147, 7.7, 21.871], [5.427, 0.704, 22.066], [9.702, 2.223, 19.971], [8.192, 2.448, 23.825], [2.359, 2.087, 18.435], [0.502, 2.459, 23.885], [5.899, 9.313, 17.261], [4.33, 7.504, 19.61], [3.328, 0.608, 19.651], [3.015, 4.028, 19.565], [0.5, 9.461, 23.886], [6.9, 4.199, 23.453], [7.962, 7.843, 19.524], [3.573, 0.272, 15.345], [8.652, 2.496, 15.354], [1.442, 10.289, 19.41], [7.935, 4.96, 18.221], [8.147, 4.197, 21.867], [8.192, 9.445, 23.831], [5.426, 4.204, 22.062], [1.649, 7.71, 23.457], [0.177, 0.706, 22.069], [0.342, 1.388, 18.392], [2.897, 7.716, 21.87], [4.101, 2.432, 20.271], [6.806, 0.282, 16.268], [8.147, 0.696, 21.873], [5.426, 7.707, 22.065], [8.984, 0.58, 17.99], [3.427, 3.282, 13.708], [0.175, 7.709, 22.07], [4.311, 2.455, 22.352], [6.898, 7.7, 23.456], [4.494, 0.227, 18.028], [10.431, 3.167, 17.498], [1.647, 0.709, 23.46], [8.196, 5.944, 23.826], [9.563, 2.454, 22.354], [1.201, 4.574, 19.542], [5.75, 2.452, 23.88], [2.943, 9.461, 23.83], [2.387, 7.351, 19.276], [7.63, 7.996, 17.461], [9.844, 4.609, 18.859], [0.756, 8.292, 19.678], [8.713, 0.607, 15.942], [0.005, 8.282, 12.73], [4.215, 5.568, 20.243], [7.929, 0.832, 19.732], [2.898, 4.207, 21.867], [2.948, 5.959, 23.821], [2.945, 2.462, 23.828], [9.565, 5.953, 22.354], [4.205, 9.404, 20.291], [0.308, 8.257, 17.795], [2.298, 2.627, 15.294], [9.561, 9.456, 22.357], [6.896, 0.699, 23.457], [6.858, 9.63, 19.277], [5.754, 5.953, 23.876], [4.315, 5.956, 22.348], [9.65, 6.52, 19.95], [0.177, 4.204, 22.068], [6.41, 6.723, 19.838], [0.36, 0.889, 16.265], [1.652, 4.207, 23.455], [4.31, 9.456, 22.355], [5.75, 9.452, 23.883], [2.898, 0.713, 21.873], [6.256, 4.433, 19.482], [8.307, 2.976, 12.016], [4.809, 7.564, 17.741], [0.41, 4.701, 14.394], [9.118, 9.866, 14.378], [8.281, 6.333, 16.242], [1.669, 6.717, 14.101], [3.982, 1.996, 16.707], [0.276, 2.071, 13.658], [4.896, 3.182, 15.14], [2.177, 6.66, 16.344], [3.422, 5.246, 14.182], [4.293, 4.236, 17.927], [1.559, 0.347, 14.311], [8.3, 5.462, 13.239], [6.488, 5.45, 15.528], [6.816, 2.339, 19.487], [6.926, 3.586, 14.044], [10.481, 3.969, 12.225], [4.422, 5.809, 16.171]]}, "structure_after_r2SCAN": {"cell_angstrom": [10.5, 10.5, 29.0], "elements": "O O Si O O Si O O O O Si Si O Si O O Si Si Si O Si O O O Si Si O O O O Si Si O O O O Si O O O O O Si O Si Si O Si O O O O Si O O O O O O O O Si O Si Si Si O O Si O O O O O Hf O O O O O O Hf Hf Hf Hf O Hf Hf O O O O O O O Hf O Hf O O O O O O Hf O Hf Hf O O Hf O Hf O O O O O Hf Hf Hf O O Hf O O O Hf O O O Hf Hf O O Hf O O O O Hf Hf O O Y O O O O Y Y Y O O O O O Y O O O La La Y", "tags": "10011100110111100111001010010100011010000001010000110001011001111111010121122121211112211111222221211221122211222122111111112222111221221211222211111111111111111111", "positions_angstrom": [[10.673, 6.864, 15.147], [4.109, 6.675, 7.243], [1.584, 4.051, 7.766], [9.113, 10.126, 11.837], [6.766, 5.681, 11.181], [0.311, 7.075, 11.325], [2.352, 7.379, 5.49], [8.678, 5.124, 7.383], [3.427, 2.257, 9.668], [8.943, 3.63, 9.512], [1.629, 8.667, 6.21], [8.091, 6.244, 12.001], [7.932, 7.768, 12.614], [1.211, 9.199, 9.224], [5.223, 2.005, 12.506], [1.655, 8.47, 7.837], [7.398, 9.168, 8.299], [4.385, 9.112, 14.232], [8.97, 10.329, 10.255], [2.473, 3.409, 11.822], [3.836, 0.393, 6.068], [2.869, 3.189, 7.298], [10.546, 5.096, 16.948], [0.127, 3.354, 7.602], [0.923, 6.43, 16.523], [7.943, 5.652, 6.019], [7.91, 9.407, 5.199], [10.323, 10.061, 9.389], [6.96, 10.434, 7.379], [5.401, 8.266, 15.144], [5.672, 6.67, 7.663], [6.789, 10.482, 5.758], [5.194, 10.15, 5.518], [2.358, 10.278, 9.551], [2.999, 8.348, 13.764], [5.534, 3.272, 6.424], [9.114, 8.86, 12.875], [0.074, 8.82, 5.722], [6.182, 8.06, 8.358], [6.534, 6.389, 6.332], [7.602, 4.289, 5.147], [2.514, 9.981, 5.816], [3.943, 3.288, 6.069], [4.727, 0.239, 10.442], [9.007, 8.393, 5.925], [4.568, 0.552, 12.066], [3.984, 0.674, 7.674], [2.973, 6.073, 6.237], [8.116, 2.613, 7.05], [3.692, 1.853, 5.314], [1.208, 5.889, 11.879], [1.841, 4.26, 9.387], [9.042, 3.619, 7.898], [3.614, 4.779, 5.415], [7.008, 1.477, 5.114], [4.317, 4.663, 10.508], [8.846, 6.849, 5.372], [9.348, 6.438, 10.922], [6.457, 3.263, 10.052], [8.65, 8.45, 7.523], [5.913, 5.393, 8.631], [3.66, 0.714, 9.292], [8.314, 1.23, 9.829], [7.927, 2.685, 10.391], [3.041, 3.663, 10.345], [5.883, 4.79, 10.124], [1.072, 7.924, 10.196], [3.038, 0.827, 12.572], [7.038, 2.917, 5.884], [7.813, 9.305, 9.818], [1.665, 5.462, 6.988], [5.148, 9.782, 12.913], [0.8, 5.309, 23.61], [9.707, 8.688, 19.981], [0.494, 2.62, 15.264], [8.44, 7.051, 21.601], [5.72, 0.055, 21.796], [9.998, 1.567, 19.762], [8.485, 1.799, 23.556], [2.615, 1.487, 18.228], [0.795, 1.81, 23.615], [6.168, 8.766, 16.993], [4.647, 6.893, 19.333], [3.591, -0.039, 19.4], [3.288, 3.401, 19.352], [0.793, 8.812, 23.616], [7.192, 3.55, 23.183], [8.268, 7.229, 19.202], [3.734, -0.142, 15.084], [8.86, 2.147, 15.204], [1.721, 9.638, 19.136], [8.221, 4.406, 17.978], [8.44, 3.548, 21.598], [8.485, 8.796, 23.562], [5.72, 3.555, 21.793], [1.942, 7.061, 23.187], [0.47, 0.057, 21.799], [0.624, 0.75, 18.163], [3.19, 7.066, 21.6], [4.39, 1.778, 20.013], [6.973, -0.086, 16.14], [8.44, 0.047, 21.603], [5.72, 7.058, 21.795], [9.264, -0.05, 17.782], [3.565, 2.868, 13.578], [0.468, 7.06, 21.8], [4.604, 1.806, 22.082], [7.191, 7.051, 23.186], [4.718, -0.393, 17.762], [10.675, 2.542, 17.326], [1.94, 0.06, 23.19], [8.49, 5.295, 23.556], [9.856, 1.804, 22.084], [1.509, 4.042, 19.217], [6.044, 1.803, 23.61], [3.236, 8.812, 23.56], [2.702, 6.751, 18.989], [7.904, 7.446, 17.152], [10.115, 4.017, 18.608], [1.062, 7.62, 19.476], [8.872, 0.252, 15.818], [0.068, 8.142, 12.567], [4.511, 4.954, 19.983], [8.201, 0.198, 19.501], [3.191, 3.558, 21.597], [3.241, 5.31, 23.551], [3.238, 1.813, 23.559], [9.858, 5.304, 22.084], [4.503, 8.775, 20.03], [0.488, 7.535, 17.637], [2.506, 2.211, 15.187], [9.854, 8.807, 22.088], [7.189, 0.05, 23.187], [7.136, 9.006, 19.028], [6.047, 5.304, 23.607], [4.608, 5.307, 22.078], [9.949, 5.882, 19.709], [0.47, 3.555, 21.799], [6.704, 6.132, 19.541], [0.573, 0.393, 16.018], [1.945, 3.558, 23.185], [4.603, 8.807, 22.086], [6.042, 8.803, 23.614], [3.191, 0.064, 21.604], [6.556, 3.819, 19.243], [8.326, 2.769, 11.917], [5.097, 6.998, 17.456], [0.678, 4.274, 14.223], [9.191, 9.47, 14.337], [8.587, 5.826, 15.9], [2.018, 6.298, 13.901], [4.243, 1.456, 16.535], [0.48, 1.686, 13.48], [5.042, 2.817, 15.027], [2.453, 6.09, 16.145], [3.689, 4.828, 13.976], [4.586, 3.598, 17.736], [1.701, -0.105, 14.089], [8.52, 5.221, 13.164], [6.712, 5.005, 15.332], [7.116, 1.718, 19.202], [7.078, 3.176, 13.956], [10.573, 3.679, 12.125], [4.655, 5.156, 16.006]]}, "run_times": ["melt and quench of 2 cells with the learned potential PET-MAD, 64 runs (164 atoms): 2,254 to 5,238 s each on 4 vCPUs (AMD EPYC, Intel Xeon).", "r²SCAN relaxation, 128 runs (164 atoms): 128 to 759 s each on 16 vCPUs (AMD EPYC, Intel Xeon).", "HSE06 single point, 4 runs (164 atoms): 476 to 512 s each on 16 vCPUs (AMD EPYC)."]}